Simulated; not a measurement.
{"material": "amorphous Ge₃₆In₅Se₅₉", "family": "infrared chalcogenide glasses", "design": {"base": "Se", "second": "In", "second_percent": 5, "third": "Ge", "third_percent": 36, "fourth": null, "fourth_percent": 0}, "nominal_atomic_percent": {"Ge": 36.0, "In": 5.0, "Se": 59.0}, "method": "One cell of this glass, which learned potentials quenched from the melt and DFT then relaxed. One cell's values scatter about the glass's. The melts were cooled under a load, which was chosen to bring six trial glasses near their measured densities. So fast a quench leaves more disorder than a real glass has, and the composition may really crystallise or unmix. VASP then calculated the cells in r²SCAN+rVV10 at one k-point, without spin. A cell counts as relaxed if no force is over 0.15 eV/Å. A learned potential proposes how the ions follow a strain or a field, and directions in which it slides are pinned. That can leave one cell's modulus a fifth too high. The moduli are Voigt's averages, an upper bound. Neighbours are counted within 0.4 Å of the sum of their covalent radii but not across four-membered rings, and their means are over the atoms. The mean bond length averages each kind of bond's median. The formation energy is from the elements' crystals and molecules, whose runs had their own cutoff and k-meshes, with no correction. The electrons' responses are plain r²SCAN's. The spectrum is of independent electrons on a finer mesh, with the empty bands raised by HSE06's shift. Tauc's line is fitted where α is 100,000 to 400,000 per cm. The index is at 1550 nm, from that spectrum alone. The index leaves out the defects' absorption, below the Tauc gap or under 0.25 eV in r²SCAN. A nearly gapless cell's index can be a fifth from the others'.", "check_against_measurements": {"summary": "Against measurements on chalcogenide films and glasses, this method's mean error, and its root-mean-square error in a change, were: density 3% low and 4% (32 cases, and 1 with no value); Young's modulus 14% low and 20% (32 cases); index 7% high and 11% (18 cases); dielectric constant κ 4% high and 24% (8 cases, and 2 with no value); Tauc gap 22% low and 29% (27 cases). Over amorphous materials of all sorts, they were 1% high and 2% for 50 bond lengths, and 1% high and 13% for 53 coordination numbers. Between like materials the Tauc gap did no better than predicting no change. There were too few cases to judge dielectric constant κ. No formation energy or thermal conductivity was compared.", "properties": {"density": {"bar": "met", "least_change_taken_as_resolved": "10%"}, "Young's modulus": {"bar": "missed, with an error in a change of 20%, against a bar of 13% and 44% for predicting no change", "least_change_taken_as_resolved": "22%"}, "refractive index": {"bar": "missed, with an error in a change of 11%, against a bar of 3.5% and 22% for predicting no change", "least_change_taken_as_resolved": "13%"}, "mean bond length": {"bar": "missed, with an error in a change of 2.7% among films, against a bar of 2% and 22% for predicting no change", "least_change_taken_as_resolved": "4%"}, "mean coordination number": {"bar": "missed, with an error in a change of 13% (15% among films), against a bar of 10% and 69% for predicting no change", "least_change_taken_as_resolved": "17%"}}, "failed": {"Tauc gap, between like materials": "an error in a change of 29%, against a bar of 9% and 24% for predicting no change"}}, "atoms_in_the_cell": {"Ge": 36, "In": 6, "Se": 59}, "density_g_per_cm3": 4.623, "youngs_modulus_gpa": 22.858, "mean_coordination": 3.01, "mean_bond_length_angstrom": 2.485, "formation_energy_ev_per_atom": -0.237, "static_dielectric_constant": 14.631, "refractive_index": 2.812, "tauc_gap_ev": 1.358, "bulk_modulus_gpa": 18.49, "shear_modulus_gpa": 8.833, "electronic_dielectric_constant": 7.567, "hse06_gap_between_levels_at_gamma_ev": 1.4, "failures": [], "structure_from_the_learned_potential": {"cubic_cell_side_angstrom": 14.069, "positions_angstrom": {"Ge": [[3.216, 5.76, 4.43], [10.798, 11.059, 9.154], [12.92, 10.405, 6.571], [1.871, 1.695, 11.725], [1.813, 3.601, 2.376], [7.658, 1.625, 4.051], [4.999, 1.583, 8.665], [10.923, 3.591, 8.499], [12.774, 2.48, 5.899], [2.893, 8.327, 2.168], [6.391, 4.874, 0.18], [1.689, 13.642, 0.508], [10.042, 5.629, 0.955], [0.173, 4.626, 9.891], [8.852, 8.784, 2.675], [9.216, 13.175, 3.713], [10.645, 2.327, 12.98], [11.96, 4.628, 3.147], [1.803, 9.162, 11.306], [13.318, 4.879, 6.435], [8.258, 11.168, 2.529], [3.647, 9.021, 8.512], [9.969, 13.211, 11.873], [5.84, 1.149, 11.066], [5.228, 9.143, 3.024], [5.301, 0.245, 1.722], [0.104, 10.599, 9.828], [6.559, 3.666, 7.018], [7.904, 5.392, 9.803], [3.806, 8.485, 6.097], [10.535, 10.34, 5.496], [5.454, 5.586, 10.791], [8.468, 0.106, 0.808], [5.836, 10.588, 10.818], [0.703, 10.091, 0.365], [1.586, 1.812, 7.873]], "In": [[13.903, 11.299, 3.231], [8.105, 8.067, 12.585], [12.219, 13.296, 0.201], [3.246, 12.649, 10.507], [4.118, 1.789, 4.858], [11.871, 7.577, 9.558]], "Se": [[3.55, 0.414, 7.04], [7.942, 5.537, 7.377], [4.559, 3.924, 8.247], [13.119, 6.099, 11.294], [12.023, 0.276, 11.811], [9.72, 9.533, 7.705], [9.591, 5.001, 3.207], [10.612, 1.279, 1.226], [5.986, 9.048, 9.032], [9.903, 8.031, 0.538], [9.167, 7.401, 10.259], [7.052, 2.121, 1.633], [12.957, 2.693, 9.393], [12.352, 5.094, 0.851], [0.155, 0.674, 6.222], [3.086, 1.377, 2.5], [13.855, 8.725, 8.101], [12.481, 12.292, 8.06], [5.44, 3.621, 12.282], [5.91, 13.89, 4.136], [2.043, 3.765, 4.967], [8.475, 0.942, 12.456], [0.883, 11.079, 5.525], [6.97, 7.442, 3.083], [12.69, 2.438, 3.543], [8.782, 4.647, 13.348], [2.199, 3.937, 10.987], [2.836, 7.399, 10.045], [9.163, 12.643, 9.748], [0.336, 11.907, 12.962], [2.382, 10.821, 1.909], [6.067, 3.626, 4.677], [9.37, 3.476, 10.206], [6.049, 10.955, 1.699], [2.492, 11.088, 8.436], [4.964, 10.271, 5.166], [1.044, 5.502, 7.819], [3.742, 5.29, 2.212], [3.763, 10.574, 12.13], [1.352, 8.08, 13.386], [11.431, 12.318, 4.349], [5.792, 7.051, 12.928], [1.95, 7.867, 4.641], [10.575, 8.315, 4.237], [0.565, 1.686, 13.642], [12.943, 9.492, 1.698], [10.532, 2.147, 6.668], [4.958, 6.428, 5.869], [13.29, 6.143, 4.417], [11.281, 5.745, 7.478], [13.856, 13.691, 2.183], [7.205, 1.484, 7.624], [5.76, 12.726, 9.732], [3.839, 0.524, 12.468], [1.172, 0.189, 9.957], [11.689, 9.856, 10.987], [10.202, 11.723, 13.705], [8.172, 11.316, 5.074], [7.582, 10.602, 12.334]]}}, "structure_relaxed_by_dft": {"cubic_cell_side_angstrom": 14.195, "positions_angstrom": {"Ge": [[3.255, 5.795, 4.419], [10.871, 11.154, 9.233], [13.019, 10.511, 6.623], [1.856, 1.696, 11.798], [1.857, 3.563, 2.424], [7.813, 1.68, 4.088], [5.016, 1.563, 8.746], [11.046, 3.631, 8.614], [12.897, 2.534, 5.986], [2.997, 8.445, 2.204], [6.477, 4.905, 0.183], [1.675, 13.76, 0.479], [10.11, 5.652, 0.976], [0.192, 4.668, 9.959], [8.907, 8.862, 2.71], [9.334, 13.294, 3.684], [10.751, 2.363, 13.083], [12.03, 4.672, 3.224], [1.766, 9.263, 11.376], [13.432, 4.924, 6.523], [8.405, 11.25, 2.447], [3.664, 9.045, 8.592], [10.03, 13.345, 11.975], [5.877, 1.184, 11.159], [5.292, 9.281, 3.095], [5.43, 0.238, 1.807], [0.151, 10.753, 9.868], [6.603, 3.701, 7.127], [7.989, 5.391, 9.947], [3.839, 8.527, 6.161], [10.653, 10.486, 5.515], [5.538, 5.612, 10.921], [8.526, 0.141, 0.81], [5.862, 10.663, 10.917], [0.684, 10.202, 0.363], [1.646, 1.838, 7.942]], "In": [[13.976, 11.426, 3.267], [8.206, 8.128, 12.667], [12.306, 13.431, 0.176], [3.278, 12.765, 10.608], [4.215, 1.819, 4.908], [12.006, 7.687, 9.633]], "Se": [[3.569, 0.401, 7.074], [7.992, 5.558, 7.513], [4.582, 3.916, 8.345], [13.262, 6.157, 11.349], [12.104, 0.258, 11.89], [9.825, 9.656, 7.722], [9.654, 5.08, 3.249], [10.711, 1.279, 1.22], [5.994, 9.062, 9.175], [9.962, 8.062, 0.566], [9.264, 7.42, 10.349], [7.145, 2.166, 1.676], [13.105, 2.734, 9.457], [12.429, 5.109, 0.916], [0.19, 0.739, 6.28], [3.174, 1.336, 2.543], [13.974, 8.836, 8.151], [12.514, 12.411, 8.085], [5.487, 3.615, 12.428], [6.038, 14.061, 4.231], [2.104, 3.794, 5.009], [8.57, 0.998, 12.571], [0.853, 11.175, 5.566], [6.998, 7.537, 3.119], [12.735, 2.47, 3.625], [8.896, 4.652, 13.46], [2.206, 3.95, 11.089], [2.81, 7.464, 10.146], [9.242, 12.765, 9.837], [0.329, 12.036, 13.078], [2.373, 10.894, 1.955], [6.158, 3.677, 4.766], [9.45, 3.437, 10.28], [6.124, 11.083, 1.752], [2.505, 11.134, 8.555], [5.047, 10.315, 5.29], [1.053, 5.57, 7.889], [3.742, 5.289, 2.186], [3.772, 10.66, 12.219], [1.269, 8.189, 13.462], [11.564, 12.536, 4.428], [5.889, 7.077, 13.057], [2.016, 7.938, 4.598], [10.675, 8.442, 4.251], [0.562, 1.684, 13.738], [13.002, 9.654, 1.678], [10.661, 2.192, 6.774], [4.98, 6.453, 5.891], [13.383, 6.178, 4.499], [11.392, 5.792, 7.586], [13.972, 13.818, 2.175], [7.237, 1.505, 7.739], [5.774, 12.787, 9.796], [3.844, 0.536, 12.533], [1.201, 0.191, 10.005], [11.762, 9.945, 11.077], [10.279, 11.846, 13.819], [8.312, 11.439, 5.036], [7.629, 10.661, 12.424]]}}, "run_times": ["melt and quench on a learned NEP in LAMMPS, and an anneal on PET-MAD-S 1.6, 6 runs (99 to 101 atoms): 1,056 to 1,252 s each on 4 vCPUs (AMD EPYC).", "r²SCAN+rVV10 relaxation in VASP, 6 runs (99 to 101 atoms): 247 to 1,606 s each on 16 vCPUs (AMD EPYC, Intel Xeon).", "r²SCAN response to a field in VASP, 4 runs (99 to 101 atoms): 1,816 to 3,282 s each on 16 vCPUs (AMD EPYC).", "r²SCAN+rVV10 force constants in VASP, 4 runs (99 to 101 atoms): 345 to 1,244 s each on 16 vCPUs (AMD EPYC, Intel Xeon).", "r²SCAN+rVV10 elastic constants in VASP, 6 runs (99 to 101 atoms): 639 to 1,189 s each on 16 vCPUs (AMD EPYC, Intel Xeon).", "HSE06 levels in VASP, 4 runs (99 to 101 atoms): 152 to 202 s each on 16 vCPUs (AMD EPYC, Intel Xeon).", "r²SCAN optical spectrum in VASP, 4 runs (99 to 101 atoms): 572 to 738 s each on 16 vCPUs (AMD EPYC)."]}